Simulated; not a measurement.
{"formula": "CsCuICl6", "space_group": "P1", "property": "refractive index and optical absorption", "method": {"name": "r²SCAN+rVV10 by independent particles, moved to HSE06's gap, without excitons, local fields, phonons or spin–orbit coupling", "program": "dft", "known_error": "We have no test on magnets, and in our tests on 54 other crystals with direct gaps over 1.2 eV, it missed the refractive index measured below the gap by 3% on average."}, "notes": ["The onsets share the error of HSE06's gap. In our tests on 44 magnetic insulators of 3d metals, HSE06 missed the measured gap, mostly an edge of absorption, by 0.7 eV on average, and was usually too wide.", "Coordinates of k are in the reciprocal axes of the conventional cell.", "The remaining notes are on the crystal's structure and ground state.", "Without a U, the gap in r²SCAN+rVV10 of a compound with moments on an open d shell can be several times too narrow.", "r²SCAN+rVV10 can choose the wrong magnetic order, or give one to a crystal that really has none."], "caution": "Some of these results are doubtful; see the notes after them.", "structure": {"cell": {"a": 6.016, "b": 5.697, "c": 8.446, "alpha": 91.54, "beta": 92.7, "gamma": 109.96}, "sites": [["Cs", "1a", 0, 0, 0], ["Cu", "1a", 0.5375, 0.2244, 0.7649], ["I", "1a", 0.4609, 0.5763, 0.4342], ["Cl", "1a", 0.1145, 0.5391, 0.2593], ["Cl", "1a", 0.2432, 0.1481, 0.565], ["Cl", "1a", 0.4257, 0.8306, 0.829], ["Cl", "1a", 0.6925, 0.9823, 0.3453], ["Cl", "1a", 0.6411, 0.3794, 1.011], ["Cl", "1a", 0.8, 0.5455, 0.6387]], "relaxed_in": "r²SCAN+rVV10", "starting_structure": "a calculated one from the Alexandria database"}, "values": {"refractive_index_at_long_wavelengths": 1.95, "electronic_permittivity": 3.82, "refractive_index_at_589_nm": 2.05, "refractive_index_at_589_nm_by_polarisation": {"at 49° from a": 1.68, "at 52° from a": 2.17, "at 41° from c": 2.26}, "birefringence_at_long_wavelengths": 0.476, "birefringence_at_589_nm": 0.575, "abbe_number": 9.7, "onset_of_direct_absorption_at_1_per_μm_eV": 2.78, "onset_above_band_gap_eV": 0.18, "onset_of_direct_absorption_at_10_per_μm_eV": 3.8, "direct_absorption_at_589_nm_per_μm": 0, "efficiency_of_an_ideal_solar_cell_0.5_μm_thick_by_direct_absorption_percent": 6.6}, "ground_state": {"method": "r²SCAN+rVV10", "program": "dft", "energy_above_hull_meV_per_atom": 72, "magnetic_order": "ferromagnetic", "kind_of_order_is_decided_in_this_method": false}, "notes_on_the_results": {"notes": ["Every transition is moved up by 1.43 eV, which makes the least direct gap 2.78 eV, as in HSE06. The band gap in HSE06 is 2.60 eV, and without a phonon or the flip of a spin nothing is absorbed between the two.", "The transition across r²SCAN+rVV10's least direct gap, at a point near k = (0.5, −0.19, 0.43), is weak: its Kane energy 2|p|²/m is 0.04 eV, as a mean over polarisations. The first transition at that point whose mean Kane energy is 1 eV or more lies 2.56 eV higher.", "The polarisations' onsets lie close together: their spread, from where one reaches 1 per μm to where all do, is 0.02 eV.", "Up to 10 eV, the mean ε₂, smoothed by 0.1 eV, has peaks of 0.74 at 3.0 eV and 4.8 at 5.3 eV.", "Sunlight (AM1.5G) offers 5.1 mA/cm² above the band gap of 2.60 eV, of which a film 500 nm thick on a mirror, with no reflection at its front, absorbs 3.1 by direct transitions. With only the radiative loss of a perfect absorber with that gap, a film's efficiency would be 6.6%. That is as uncertain as the absorption near the edge.", "The shift exceeds the gap that it corrects, so the strength of the absorption near the edge is uncertain. Where that absorption is strong, the index is uncertain too, even at long wavelengths. In a magnet one shift for all transitions is crude, and those within an ion's own shell, which colour many such crystals, are missing. Local fields, which are strong in a molecule or a molecular ion, would lower the index most along its bonds, and can halve the birefringence. If p, d or f levels of I form a band edge, spin–orbit coupling mixes them, which can brighten a weak or forbidden transition, though not one that parity forbids.", "The remaining notes are on the crystal's structure and ground state.", "The crystal's relaxation moved far from the starting structure.", "The magnetic order is undecided, since the lowest states are too close to rank with confidence.", "The gap depends on the order: in r²SCAN+rVV10 and on the same k-points, another state, with opposed spins and no net moment, has a gap that is 0.06 eV wider."]}, "run_times": {"this_property": ["HSE06 single point with band energies (9 atoms, 24 k-points, bands at 5 k-points, spin-polarised): 28 s on 16 vCPUs (Intel Xeon).", "r²SCAN+rVV10 single point with independent-particle optics (9 atoms, 144 k-points, 92 bands, k·p interpolation between the k-points, spin-polarised): 89 s on 16 vCPUs (Intel Xeon).", "r²SCAN+rVV10 single point with independent-particle optics (9 atoms, 144 k-points, 1 k-point for the optics, 15 empty bands, spin-polarised): 72 s on 16 vCPUs (Intel Xeon).", "Together these used 50 vCPU-minutes."]}}